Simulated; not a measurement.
{"formula": "Na4Y3BiO8", "space_group": "R-3m", "property": "refractive index and optical absorption", "method": {"name": "r²SCAN with spin–orbit coupling, by independent particles, with the shift that would give HSE06's gap without the coupling, and without excitons, local fields or phonons", "program": "dft", "known_error": "In our tests it missed 15 measured gaps of compounds of Tl, Pb or Bi by 0.4 eV on average, mostly too low, and eight refractive indices were 4% too high."}, "notes": ["Each transition is smeared by 0.1 eV, which limits how well an onset is placed.", "The remaining notes are on the crystal's structure and ground state.", "With spin–orbit coupling a gap in r²SCAN is usually too narrow, so it needn't be nearer the real one than the gap without."], "values": {"refractive_index_at_long_wavelengths": 1.97, "electronic_permittivity": 3.86, "refractive_index_at_589_nm": 2.03, "refractive_index_at_589_nm_by_polarisation": {"across c": 2.07, "along c": 1.94}, "birefringence_at_long_wavelengths": 0.123, "birefringence_at_589_nm": 0.132, "abbe_number": 21, "onset_of_direct_absorption_at_1_per_μm_eV": 3.99, "onset_above_band_gap_eV": 0.23, "onset_of_direct_absorption_at_10_per_μm_eV": 3.99, "direct_absorption_at_589_nm_per_μm": 0, "efficiency_of_an_ideal_solar_cell_0.5_μm_thick_by_direct_absorption_percent": 0.0}, "structure": {"cell": {"a": 6.864, "c": 16.566}, "sites": [["Na", "3a", 0, 0, 0], ["Na", "9e", 0.5, 0, 0], ["Y", "9d", 0.5, 0, 0.5], ["Bi", "3b", 0, 0, 0.5], ["O", "6c", 0, 0, 0.2371], ["O", "18h", 0.1608, 0.8392, 0.0937]], "relaxed_in": "r²SCAN", "starting_structure": "a calculated one from the Alexandria database"}, "ground_state": {"method": "r²SCAN", "program": "dft", "energy_above_hull_meV_per_atom": 29, "magnetic_order": "none"}, "notes_on_the_results": {"notes": ["Every transition is moved up by 0.67 eV, which without the coupling would make the least direct gap 4.57 eV, as in HSE06. The coupling narrows r²SCAN's least direct gap by 0.58 eV, to 3.32 eV, which the shift makes 3.99 eV. It narrows r²SCAN's band gap by 0.48 eV, and the same change turns the 4.25 eV in HSE06 into 3.77 eV. The calculated cell is nearly 4 copies of a smaller one, whose bands it folds together, so the least direct gap here may be an indirect gap of that smaller cell.", "Up to 11 eV, the mean ε₂, smoothed by 0.1 eV, has peaks of 4.3 at 5.8 eV and 4.7 at 7.0 eV.", "Without the coupling, by the same functional and shift, absorption would reach 1 per μm at 4.57 eV, which is 0.32 eV above its band gap of 4.25 eV; the index at 589 nm would be 1.99; the Abbe number would be 26.6; a film's efficiency would be 0.0%.", "The remaining notes are on the crystal's structure and ground state.", "Without spin–orbit coupling, a wide gap in r²SCAN of an oxide of Bi is typically within about 10% of the measured edge of absorption."]}, "run_times": {"this_property": ["r²SCAN single point (16 atoms, 50 k-points): 9 s on 4 vCPUs (Intel Xeon).", "HSE06 single point with band energies (16 atoms, 3×3×3 k-mesh, bands at 4 k-points): 29 s on 16 vCPUs (Intel Xeon).", "r²SCAN+SOC single point with band energies (16 atoms, 50 k-points, with a search for the band edges over many further k-points): 17 s on 16 vCPUs (Intel Xeon).", "r²SCAN+SOC single point with independent-particle optics (16 atoms, 4×4×4 k-mesh, 16×16×16 k-mesh for the optics, 260 bands): 18 min on 16 vCPUs (Intel Xeon).", "r²SCAN single point with independent-particle optics (16 atoms, 4×4×4 k-mesh, 16×16×16 k-mesh for the optics, 130 bands): 64 s on 16 vCPUs (Intel Xeon).", "r²SCAN single point with independent-particle optics (16 atoms, 4×4×4 k-mesh, 130 bands, k·p interpolation between the k-points): 68 s on 4 vCPUs (Intel Xeon).", "Together these used 5.5 vCPU-hours."]}}